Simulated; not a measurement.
{"formula": "SrCo4Si6", "space_group": "I-42m", "property": "plasma frequency and Fermi velocity", "method": {"name": "r²SCAN", "program": "The DFT code and BoltzTraP2 26.3.1", "known_error": "In our tests on 28 metals, its plasma frequencies missed the measured ones by 13% in the median and were mostly too high, most of all in the magnets Fe and FeSn, at 1.7 and 2.6 times the measured."}, "notes": ["BoltzTraP2 interpolated the bands from 126 irreducible k-points. The sums over the Fermi surface are at 300 K, without spin–orbit coupling. The plasma frequency is Drude's, unscreened. All electrons are taken to have one mean free path λ, which isn't calculated. Correlations that make electrons heavier are left out.", "The remaining notes are on the crystal's structure and ground state.", "r²SCAN puts the magnetic metals Cr, Fe and Co too low in energy beside many of their compounds, so one that has been made can seem unstable, most of all where that element is among its competing phases."], "structure": {"cell": {"a": 6.115, "c": 8.249}, "sites": [["Sr", "2a", 0, 0, 0], ["Co", "8i", 0.1661, 0.1661, 0.4088], ["Si", "4c", 0, 0.5, 0], ["Si", "8i", 0.1845, 0.1845, 0.6913]], "relaxed_in": "r²SCAN", "starting_structure": "a calculated one from the Alexandria database"}, "values": {"plasma_frequency_eV": 2.48, "rms_fermi_velocity_1e5_m_per_s": 2.97, "resistivity_times_mean_free_path_1e-16_ohm_m2": 26.4, "lowest_plasma_frequency_eV": 1.53, "highest_plasma_frequency_eV": 2.84, "resistivity_times_mean_free_path_along_best_axis_1e-16_ohm_m2": 20.8, "resistivity_times_mean_free_path_along_worst_axis_1e-16_ohm_m2": 57.3}, "ground_state": {"method": "r²SCAN", "program": "dft", "energy_above_hull_meV_per_atom": 163, "magnetic_order": "none"}, "notes_on_the_results": {"notes": ["The plasma frequency is 2.84 eV in the ab plane and 1.53 along c, with a root mean square of 2.48. On their own k-mesh, these sums have 0.37 states per eV and atom at the Fermi level.", "The resistivity times λ is 20.8 × 10⁻¹⁶ Ω m² in the ab plane and 57.3 along c, with a harmonic mean of 26.4."]}, "run_times": {"this_property": ["r²SCAN single point with band energies (11 atoms, 7×7×7 k-mesh, bands at 59 k-points): 22 s on 4 vCPUs (Intel Xeon).", "r²SCAN single point with band energies, 2 runs (11 atoms, 7×7×7 k-mesh): 9 s (bands at 126 k-points) and 23 s (bands at 320 k-points) on 16 vCPUs (Intel Xeon).", "BoltzTraP2, band interpolation and Boltzmann transport, 2 runs (11 atoms, 4 bands): 3 s (59 irreducible k-points) and 3 s (126 irreducible k-points) on 4 vCPUs (AMD EPYC).", "Together these used 10 vCPU-minutes."]}}